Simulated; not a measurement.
{"formula": "MgAuZn4", "space_group": "Cmcm", "property": "electric field gradients and quadrupole couplings", "method": {"name": "r²SCAN", "program": "dft", "known_error": "These runs use's own PAW data, which differ from the ground state's."}, "notes": ["The gradients are for atoms at rest. Vzz is the tensor's principal value of largest size. A coupling is the size of eQVzz/h, for the isotope's tabulated quadrupole moment Q (Stone, IAEA, INDC(NDS)-0833, 2021). A site's number counts its element's sites in the structure's order.", "Spin–orbit coupling is left out, which can move the gradients at and beside Au. In our tests it moved some heavy elements' by next to nothing, and Bi's in Bi₂Se₃ by over half."], "caution": "Some of these results are doubtful; see the notes after them.", "structure": {"cell": {"a": 3.097, "b": 15.333, "c": 8.173}, "sites": [["Mg", "4c", 0, 0.3975, 0.25], ["Au", "4c", 0, 0.7489, 0.25], ["Zn", "4a", 0, 0, 0], ["Zn", "4c", 0, 0.574, 0.25], ["Zn", "8f", 0, 0.1682, 0.0307]], "relaxed_in": "r²SCAN", "starting_structure": "a calculated one from the Alexandria database"}, "values": {"sites": {"Mg": {"Vzz_1e21_V_per_m2": -1.07, "asymmetry": 0.97, "isotope": "25Mg", "quadrupole_coupling_size_MHz": 5.13, "highest_NQR_line_MHz": 1.36}, "Au": {"Vzz_1e21_V_per_m2": 14.7, "asymmetry": 0.15, "Vzz_axis": "along a", "isotope": "197Au", "quadrupole_coupling_size_MHz": 194, "highest_NQR_line_MHz": 97.6}, "Zn1": {"Vzz_1e21_V_per_m2": -3.86, "asymmetry": 0.66, "isotope": "67Zn", "quadrupole_coupling_size_MHz": 11.4, "highest_NQR_line_MHz": 3.18}, "Zn2": {"Vzz_1e21_V_per_m2": -3.46, "asymmetry": 0.86, "isotope": "67Zn", "quadrupole_coupling_size_MHz": 10.2, "highest_NQR_line_MHz": 2.77}, "Zn3": {"Vzz_1e21_V_per_m2": 3.41, "asymmetry": 0.83, "isotope": "67Zn", "quadrupole_coupling_size_MHz": 10.1, "highest_NQR_line_MHz": 2.74}}}, "ground_state": {"method": "r²SCAN", "program": "dft", "energy_above_hull_meV_per_atom": 68, "magnetic_order": "none"}, "notes_on_the_results": {"notes": ["By Löwdin's projections in the DFT code, Au's d orbitals hold 9.79 electrons, and dxy + dx²−y² − (dxz + dyz)/2 − dz² is −0.03, with z along the axis of Vzz. These counts move charge from anions to cations, so they compare only between sites with like neighbours, and to about 0.03 electron. A positive imbalance makes Vzz more positive, but uneven p orbitals, which aren't counted, often outweigh it.", "The gradient at Au is less sure than the known error says. Those of linear gold(I) were 11 to 38% too small, and those of square-planar gold(III) up to 1.9 mm/s off, most of all where the measured one is near zero.", "At Mg, Zn1, Zn2 and Zn3, a coarser mesh of k-points may change the gradient by up to a quarter, or by 0.04 × 10²¹ V/m² where it is small.", "Where the asymmetry is near 1, Vzz's sign and axis say little."]}, "run_times": {"this_property": ["r²SCAN single point with electric field gradients (12 atoms, 1,000 k-points): 1.9 min on 4 vCPUs (Intel Xeon).", "r²SCAN single point with electric field gradients on a coarser k-mesh as a check (12 atoms, 540 k-points): 51 s on 4 vCPUs (Intel Xeon).", "r²SCAN single point (12 atoms, 540 k-points): 18 s on 16 vCPUs (Intel Xeon).", "Together these used 16 vCPU-minutes."]}}